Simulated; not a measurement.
{"formula": "Ti5O2", "space_group": "C2/c", "property": "orbital make-up of the electronic states", "method": {"name": "r²SCAN, with Löwdin's projections of the states", "program": "our DFT code", "known_error": "In our tests on 61 crystals, our DFT code and VASP agreed within 0.05 eV on a centre and 1 point on a share nine times in ten, but another choice of orbitals often changes a share by 10 to 60% of itself, and typically moves a centre by 0.1 eV, or by 0.3 for an early metal's d and 0.7 for a metal's p."}, "notes": ["Our DFT code projects the states on free atoms' orbitals, made orthogonal by Löwdin's method, and our own script averages over energy, so counts and shares are approximate.", "A shell's centre is the mean energy of the middle 80% of its filled states, over all its element's atoms, and its marks are the means around their 10% and 90% points. Its count includes its share of the bonds, so a formally empty shell has one too.", "What a shell has below the lowest energy that is counted, as in the 2s bands of N, O and F, is left out, so its count can be short.", "Energies are from the Fermi level, and states are counted down to −12 eV. A shell may have gaps between its marks, so its centre is a mean and needn't be a level. Weight in a distant band can pull a mark far out, and the centre too.", "Densities of states are of both spins, and are converged to about 5%, except beside narrow peaks and in dips. Those at the Fermi level are averaged over about 0.1 eV, so beside a steep edge they take in its tail.", "The rest of the states lies in shells that aren't named, such as most elements' outer s, or in no orbital, as between the atoms. Most metals' empty p shells aren't projected on, so their neighbours' counts and shares take in part of that weight."], "structure": {"cell": {"a": 12.993, "b": 5.17, "c": 5.594, "beta": 105.4}, "sites": [["Ti", "4e", 0, 0.0964, 0.25], ["Ti", "8f", 0.1028, 0.4192, 0.9524], ["Ti", "8f", 0.1991, 0.0828, 0.6528], ["O", "8f", 0.151, 0.2477, 0.3003]], "relaxed_in": "r²SCAN", "starting_structure": "a calculated one from the Open Quantum Materials Database"}, "values": {"filled_shells": {"Ti 3d": {"electrons_per_atom": 2.8, "centre_eV": -1.66, "lower_mark_eV": -6.1, "upper_mark_eV": -0.4}, "O 2p": {"electrons_per_atom": 4.9, "centre_eV": -7.59, "lower_mark_eV": -8.3, "upper_mark_eV": -6.6}}, "states_at_the_fermi_level_per_eV_per_atom": 0.39, "mean_states_per_eV_per_atom_in_ranges_from_the_fermi_level": {"−1.5 to 0 eV": 0.83, "−0.3 to 0 eV": 0.37, "0 to 0.3 eV": 0.68, "0 to 1.5 eV": 0.81}, "shares_at_the_fermi_level_percent": {"Ti 3d": 92, "O 2p": 2, "the rest": 6}, "states_at_the_fermi_level_per_eV_per_atom_of_its_element": {"Ti 3d": 0.5, "O 2p": 0.024}}, "ground_state": {"method": "r²SCAN", "program": "our DFT code", "energy_above_hull_meV_per_atom": 12, "magnetic_order": "none"}, "notes_on_the_results": {"notes": ["Within 1.5 eV of the Fermi level the density of states, per eV and atom and averaged over about 0.1 eV, is highest (1.11) at −1.40 eV. It stays above half of that from −2.23 to −0.28 eV. Within 1.5 eV of the Fermi level it is lowest (0.34) at −0.10 eV."]}, "run_times": {"this_property": ["Our DFT code, r²SCAN single point with density of states (14 atoms, 448 k-points, 2,352-point k-mesh for the density of states): 33 s on 16 vCPUs (AMD EPYC)."]}}